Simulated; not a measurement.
{"series": "Crystals of In with 2 ligands bound by 1 C, 1 ligand bound by 2 N", "what_changes": "the ligands, or the crystal's form", "about": "These values are gathered from the members' own records, and the series may have further members that aren't given here. A pair of members is compared in the methods that have both. The methods disagree on it if two put it in opposite orders, each by more than any stated margin, and it's otherwise too close to tell if one is within that margin. Signs are counted likewise. A percentage is null where the mean size is within the margin. Agreement between methods doesn't show that they're right.", "quantities": [{"quantity": "the static energy of sublimation, in kJ/mol", "methods_and_checks": ["Plane-wave PAW DFT in VASP 6.6.1, at 520 eV, without spin–orbit coupling. rev-vdW-DF2 relaxed the crystal, with its cell and in its starting symmetry unless a mode at Γ proved clearly unstable, and the free molecule. r²SCAN-D4, r²SCAN+rVV10 and, in all but the dearest crystals, PBE0-D4 are single points on those structures. The compound is taken to stay this crystal and to evaporate whole: melting, other crystal forms, the loss of a ligand and decomposition weren't calculated, so a value doesn't show that it can be sublimed. In a check against measurements, rev-vdW-DF2 met our marks for enthalpies and temperatures, but missed our mark for changes between like compounds. They're mostly halides, carbonyls, cyclopentadienyls and β-diketonates, with no amide or alkoxide. Some vibrations, single points and gases' shapes were redone after its first scores. On 69 measured crystals the enthalpy's mean error was 13% in rev-vdW-DF2, 13% in r²SCAN-D4, 19% in r²SCAN+rVV10 and 11% in PBE0-D4, with biases of +8%, +3%, +17% and +3%. Part of that is the measurements', as two of one compound differ by 13% on average, in the 39 that have several. In rev-vdW-DF2 the change between 92 like pairs was off by 14 kJ/mol (81% of its mean size), with the right sign in 40 of the 53 changes of 10 kJ/mol or more. On 29, the kelvins at which a measured pressure is reached were off by 8%, 12%, 8% and 12%, in that order of methods, and the pressures by a mean 1.0, 1.6, 1.0 and 1.7 powers of ten. For the 16 metal-organics, hypothetical packings included, log10 of the calculated pressure over the measured one averaged +1.2, +1.9, +0.1 and +2.4, and 9 M(acac)3's entropies of sublimation were 12 to 20% too high, which r²SCAN+rVV10's high enthalpies offset. Hypothetical packings were off by 24% in 25 enthalpies and 15% in 6 temperatures, in rev-vdW-DF2. The worst temperature, ZrBr4's, was off by -44%."], "members": [{"member": "In(C7H11N2)(Me)2 (C7H11N2 is CN(C)Cc1ccc[n-]1; Me is [CH3-]) in P2_1/c, hypothetical, packed as its analogue in COD 4310739", "note": "In is larger than Al, and has few and small ligands here, so the real compound may well form bridges, and be far less volatile.", "rev-vdW-DF2": 99.5, "r²SCAN-D4": 97.6, "r²SCAN+rVV10": 106.8, "PBE0-D4": 96.5}, {"member": "In(C7H13N2)(Me)2 (C7H13N2 is CN=C(C)C=C(C)[N-]C; Me is [CH3-]) in Pmmn, hypothetical, packed as its analogue in COD 7022947", "note": "In is larger than Al, and has few and small ligands here, so the real compound may well form bridges, and be far less volatile. Free In(C7H13N2)(Me)2 has 1 mode under 15 cm⁻¹ in size. Unless it's only a group's turning, such a mode swings too far in the harmonic model, and each may overstate the pressure two to four times.", "rev-vdW-DF2": 100.5, "r²SCAN-D4": 94.8, "r²SCAN+rVV10": 104.6, "PBE0-D4": 92.2}, {"member": "In(C9H15N2)(Me)2 (C9H15N2 is CC(C)(C)NCc1ccc[n-]1; Me is [CH3-]) in P2_1/c, hypothetical, packed as its analogue in COD 7016215", "note": "In is larger than Al, and has few and small ligands here, so the real compound may well form bridges, and be far less volatile.", "rev-vdW-DF2": 116.1, "r²SCAN-D4": 111.0, "r²SCAN+rVV10": 121.5, "PBE0-D4": 111.3}, {"member": "In(C12H22N3)(Me)2 (C12H22N3 is CN(C)Cc1ccc(CNC(C)(C)C)[n-]1; Me is [CH3-]) in P2_1/c, hypothetical, packed as its analogue in COD 7023289", "note": "In is larger than Al, and has few and small ligands here, so the real compound may well form bridges, and be far less volatile.", "rev-vdW-DF2": 124.4, "r²SCAN-D4": 115.3, "r²SCAN+rVV10": 129.4, "PBE0-D4": 112.8}, {"member": "In(C13H25N2)(Me)2 (C13H25N2 is CC(=CC(C)=NC(C)(C)C)[N-]C(C)(C)C; Me is [CH3-]) in Fdd2, hypothetical, packed as its analogue in COD 7022948", "note": "In is larger than Al, and has few and small ligands here, so the real compound may well form bridges, and be far less volatile.", "rev-vdW-DF2": 114.8, "r²SCAN-D4": 102.6, "r²SCAN+rVV10": 116.4, "PBE0-D4": 98.3}, {"member": "In(C14H26N3)(Me)2 (C14H26N3 is CC(C)(C)NCc1ccc(CNC(C)(C)C)[n-]1; Me is [CH3-]) in P-1, hypothetical, packed as its analogue in COD 7016220", "note": "In is larger than Al, and has few and small ligands here, so the real compound may well form bridges, and be far less volatile.", "rev-vdW-DF2": 144.6, "r²SCAN-D4": 133.6, "r²SCAN+rVV10": 149.4, "PBE0-D4": 131.1}, {"member": "In(C13H30N3S)(Me)2 (C13H30N3S is CC(C)(C)N=S(C)(=NC(C)(C)C)[N-]C(C)(C)C; Me is [CH3-]) in P2_1/c, hypothetical, packed as its analogue in COD 4320428", "note": "In is larger than Al, and has few and small ligands here, so the real compound may well form bridges, and be far less volatile.", "rev-vdW-DF2": 111.8, "r²SCAN-D4": 99.1, "r²SCAN+rVV10": 113.8, "PBE0-D4": 96.6}, {"member": "In(C17H30N3)(Me)2 (C17H30N3 is C1CCC(N=C([N-]C2CCCCC2)N2CCCC2)CC1; Me is [CH3-]) in Pbcn, hypothetical, packed as its analogue in COD 2228429", "note": "In is larger than Al, and has few and small ligands here, so the real compound may well form bridges, and be far less volatile.", "rev-vdW-DF2": 149.9, "r²SCAN-D4": 131.6, "r²SCAN+rVV10": 154.4, "PBE0-D4": 125.6}, {"member": "In(C17H32N3)(Me)2 (C17H32N3 is CCN(CC)C(=NC1CCCCC1)[N-]C1CCCCC1; Me is [CH3-]) in C2/c, hypothetical, packed as its analogue in COD 7226851", "note": "In is larger than Al, and has few and small ligands here, so the real compound may well form bridges, and be far less volatile.", "rev-vdW-DF2": 132.2, "r²SCAN-D4": 116.6, "r²SCAN+rVV10": 135.2, "PBE0-D4": 112.0}, {"member": "In(C13H25N2)(C4H9)2 (C13H25N2 is CC(=CC(C)=NC(C)(C)C)[N-]C(C)(C)C; C4H9 is [CH2-]C(C)C) in P2_1/c, hypothetical, packed as its analogue in COD 7022949", "rev-vdW-DF2": 136.3, "r²SCAN-D4": 118.9, "r²SCAN+rVV10": 139.4, "PBE0-D4": 110.6}], "agreement": {"margin": 2.0, "all methods": {"on_each_member's_sign": {"agree": 10, "disagree": 0}, "on_each_pair's_order": {"agree": 33, "disagree": 2, "too_close_to_tell": 10}}, "r²SCAN-D4 against rev-vdW-DF2": {"on_each_member's_sign": {"agree": 10, "disagree": 0}, "on_each_pair's_order": {"agree": 40, "disagree": 0, "too_close_to_tell": 5}, "mean_difference": -10.9, "mean_absolute_difference_as_percent_of_the_mean_size": 8.9, "mean_absolute_difference_in_changes_between_members_as_percent_of_their_mean_size": 31.2}, "r²SCAN+rVV10 against rev-vdW-DF2": {"on_each_member's_sign": {"agree": 10, "disagree": 0}, "on_each_pair's_order": {"agree": 43, "disagree": 0, "too_close_to_tell": 2}, "mean_difference": 4.08, "mean_absolute_difference_as_percent_of_the_mean_size": 3.3, "mean_absolute_difference_in_changes_between_members_as_percent_of_their_mean_size": 9.6}, "PBE0-D4 against rev-vdW-DF2": {"on_each_member's_sign": {"agree": 10, "disagree": 0}, "on_each_pair's_order": {"agree": 33, "disagree": 2, "too_close_to_tell": 10}, "mean_difference": -14.3, "mean_absolute_difference_as_percent_of_the_mean_size": 11.6, "mean_absolute_difference_in_changes_between_members_as_percent_of_their_mean_size": 44.1}}}]}